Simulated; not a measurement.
{"formula": "Ba3V2Se8", "space_group": "R-3m", "property": "surface energy and band edges", "of": {"face": "(0 1 -1 5)", "termination": "3 Se, with Se at 0.87 Å beneath it as cut"}, "method": {"name": "r²SCAN+rVV10 on a slab, with HSE06 for the band edges that are marked so", "program": "dft", "known_error": "In our tests on ten faces, ionisation energies were on average 0.4 eV off in HSE06 and 0.8 in r²SCAN, and up to 1.1 and 1.7 too low (MgO), and seven faces' affinities 0.3 and 0.4 eV off on average, and up to 0.9 and 1.2; the surface energy is untested."}, "notes": ["The slab is bare and stoichiometric. A learned potential (PET-OMat) chose its cut and starting positions, from which r²SCAN+rVV10 relaxed it, with its middle held. A reconstruction may have been missed."], "caution": "The crystal's structure or ground state is in some doubt; see the notes after the results.", "values": {"surface_energy_J_per_m2": 0.38, "ionisation_energy_eV": 5.38, "electron_affinity_eV": 4.41, "ionisation_energy_hse06_eV": 5.55, "electron_affinity_hse06_eV": 4.04, "gap_at_face_eV": 0.97, "tensile_surface_stress_averaged_over_directions_N_per_m": 0.9, "outer_atoms_move_out_from_slab_middle_A": {"Se": 0.03}}, "structure": {"cell": {"a": 6.942, "c": 27.347}, "sites": [["Ba", "3a", 0, 0, 0], ["Ba", "6c", 0, 0, 0.2099], ["V", "6c", 0, 0, 0.4075], ["Se", "6c", 0, 0, 0.3251], ["Se", "18h", 0.1595, 0.8405, 0.1052]], "relaxed_in": "r²SCAN+rVV10", "starting_structure": "a calculated one from the Open Quantum Materials Database", "slab": {"atoms": 65, "thickness_A": 20.2, "surface_cell": {"a": 6.94, "b": 13.98, "gamma": 75.6}}}, "ground_state": {"method": "r²SCAN+rVV10", "program": "dft", "energy_above_hull_meV_per_atom": 14, "magnetic_order": "none"}, "notes_on_the_results": {"notes": ["The cut breaks 12.8 Ba–Se (3.15 to 3.51 Å) bonds per nm², besides 2.1 Ba–Se (4.01 Å) contacts, for the two new faces together.", "The remaining notes are on the crystal's structure and ground state.", "At its size, the gap in r²SCAN+rVV10 is typically 20 to 40% too narrow, by our tests, and can be under half the real one."]}, "run_times": {"this_property": ["The learned potential PET-OMat, first guess at the structure, which DFT may not use (13 atoms): 9 s on 4 vCPUs (AMD EPYC).", "The learned potential PET-OMat, screening and relaxations of candidate slabs, 3 runs (at most 128 atoms): from 49 s (1 face) to 10 min (13 faces) on 16 vCPUs, summing to 14 min.", "r²SCAN+rVV10 relaxation in a fixed cell, 6 runs (cell with vacuum): from 15 s (26 atoms, 16 k-points, 5 steps) to 3.5 min (78 atoms, 6 k-points, 10 steps) on 16 vCPUs, summing to 8.2 min.", "r²SCAN+rVV10 single point, 9 runs: from 10 s (26 atoms, 25 k-points, cell with vacuum) to 90 s (65 atoms, 15 k-points, cell with vacuum) on 16 vCPUs, summing to 6.5 min.", "r²SCAN+rVV10 single point, 3 runs: from 15 s (13 atoms, 100 k-points) to 27 s (13 atoms, 135 k-points) on 4 vCPUs (AMD EPYC), summing to 62 s.", "r²SCAN+rVV10 single point with band energies, 3 runs (cell with vacuum): from 31 s (39 atoms, 25 k-points, bands at 7 k-points) to 3.7 min (78 atoms, 9 k-points, bands at 14 k-points) on 16 vCPUs, summing to 6.9 min.", "r²SCAN+rVV10 single point with band energies, 2 runs (13 atoms, bands at 1 k-point): 6 s (49 k-points) and 8 s (108 k-points) on 4 vCPUs (AMD EPYC).", "HSE06 single point with band energies (13 atoms, 49 k-points, bands at 3 k-points): 32 s on 16 vCPUs (AMD EPYC).", "HSE06 single point, 3 runs (cell with vacuum): from 40 s (26 atoms, 9 k-points) to 4.4 min (39 atoms, 9 k-points) on 16 vCPUs, summing to 9.4 min.", "Together these used 12 vCPU-hours.", "These runs were for 3 cuts of its faces together."]}}